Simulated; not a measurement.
{"formula": "Zr3N4", "space_group": "R-3m", "property": "refractive index and optical absorption", "method": {"name": "r²SCAN by independent particles, moved to HSE06's gap, without excitons, local fields, phonons or spin–orbit coupling", "program": "dft", "known_error": "In our tests on 54 crystals with direct gaps over 1.2 eV, it missed the refractive index measured below the gap by 3% on average, while Abbe numbers were about a quarter too high, and absorption near the edge was often only half the measured."}, "notes": ["The onsets share the error of HSE06's gap. In our tests on 150 semiconductors to which it gave 1 to 4 eV, HSE06 missed the measured gap by 0.3 eV on average, and was up to about 1 eV too narrow in ionic ones.", "The remaining notes are on the crystal's structure and ground state.", "The gap in r²SCAN is typically 20 to 30% too narrow, by our tests."], "caution": "Some of these results are doubtful; see the notes after them.", "structure": {"cell": {"a": 3.432, "c": 25.365}, "sites": [["Zr", "3a", 0, 0, 0], ["Zr", "6c", 0, 0, 0.222], ["N", "6c", 0, 0, 0.1321], ["N", "6c", 0, 0, 0.3782]], "relaxed_in": "r²SCAN", "starting_structure": "a calculated one from the Materials Project"}, "values": {"refractive_index_at_long_wavelengths": 2.96, "electronic_permittivity": 8.79, "refractive_index_at_589_nm": 3.24, "refractive_index_at_589_nm_by_polarisation": {"across c": 3.35, "along c": 3.02}, "birefringence_at_long_wavelengths": 0.245, "birefringence_at_589_nm": 0.338, "abbe_number": null, "onset_of_direct_absorption_at_1_per_μm_eV": 2.21, "onset_above_band_gap_eV": 0.29, "onset_of_direct_absorption_at_10_per_μm_eV": 3.29, "direct_absorption_at_589_nm_per_μm": 0.36, "efficiency_of_an_ideal_solar_cell_0.5_μm_thick_by_direct_absorption_percent": 15.0}, "measured": ["Measured on Zr3N4 (phase not stated): refractive index 3.2."], "ground_state": {"method": "r²SCAN", "program": "dft", "energy_above_hull_meV_per_atom": 51, "magnetic_order": "none"}, "notes_on_the_results": {"notes": ["Every transition is moved up by 0.60 eV, which makes the least direct gap 2.09 eV, as in HSE06. The band gap in HSE06 is 1.92 eV, and without phonons nothing is absorbed between the two.", "The transition across r²SCAN's least direct gap, at Γ, is allowed: its Kane energy 2|p|²/m is 1.29 eV, as a mean over polarisations (1.9 across c and 0.00 along c). That is summed over the 2 transitions within about 0.03 eV of the lowest.", "Some polarisation reaches 1 per μm at 2.14 eV, and at 2.63 eV all of them do, a spread of 0.48 eV. By axis, it is first reached at 2.14 eV across c and 2.63 eV along c.", "Up to 9 eV, the mean ε₂, smoothed, has peaks of 12 at 5.2 eV, 10 at 6.9 eV and 10 at 8.7 eV.", "Light of 589 nm lies above the direct gap, so the index there is the real part of a complex one, which we haven't tested and which can change fast with the wavelength. The mean index rises by 0.2098 from 656 to 486 nm, for an Abbe number of 10.7, which doesn't count, since the crystal absorbs at or near those wavelengths.", "Sunlight (AM1.5G) offers 16.5 mA/cm² above the band gap of 1.92 eV, of which a film 500 nm thick on a mirror, with no reflection at its front, absorbs 10.1 by direct transitions. With only the radiative loss of a perfect absorber with that gap, a film's efficiency would be 15.0%.", "The remaining notes are on the crystal's structure and ground state.", "The crystal lies 51 meV per atom above another structure of this formula, one from the Materials Project in space group Pnma."]}, "run_times": {"this_property": ["HSE06 single point with band energies (7 atoms, 200 k-points, bands at 2 k-points): 22 s on 16 vCPUs (AMD EPYC).", "r²SCAN single point with independent-particle optics, 2 runs (7 atoms, 256 k-points): 6 s (1 k-point for the optics, 25 empty bands) and 3.0 min (36 empty bands) on 4 vCPUs (AMD EPYC).", "Together these used 18 vCPU-minutes."]}}